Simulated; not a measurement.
{"formula": "LiLa2SbO6", "space_group": "P2_1/c", "property": "Mössbauer parameters", "of": {"nucleus": "121Sb"}, "method": {"name": "r²SCAN", "program": "dft", "known_error": "In our tests its isomer shifts missed 16 measured ones by 0.5 mm/s on average, and its quadrupole couplings missed 83 measured ones of various elements, three of them Sb's, by 10% in the median."}, "notes": ["The parameters are for atoms at rest. Velocities are for the γ ray of 37.13 keV. The coupling is eQVzz, for the ground level's tabulated quadrupole moment Q of −543 mb (Stone, IAEA, INDC(NDS)-0833, 2021).", "The isomer shift is against InSb, from the density at the nucleus by a straight line that is fitted to the measured shifts of 16 sites. In our tests that line put InSb itself at +0.47 mm/s, and not at zero. How well it ranks similar crystals hasn't been tested.", "Spin–orbit coupling is left out, which can move the gradients at and beside Sb. In our tests it moved some heavy elements' by next to nothing, and Bi's in Bi₂Se₃ by over half.", "The remaining notes are on the crystal's structure and ground state.", "The gap in r²SCAN is typically 20 to 30% too narrow, by our tests."], "values": {"sites": {"Sb": {"isomer_shift_mm_per_s": 8.1, "quadrupole_coupling_mm_per_s": 0.63, "Vzz_1e21_V_per_m2": -1.45, "asymmetry": 0.65, "Vzz_axis": "at 29° to its shortest bond (to O)"}}}, "structure": {"cell": {"a": 5.625, "b": 5.734, "c": 9.744, "beta": 125.01}, "sites": [["Li", "2a", 0, 0, 0], ["La", "4e", 0.2383, 0.0452, 0.749], ["Sb", "2d", 0.5, 0, 0.5], ["O", "4e", 0.1725, 0.1969, 0.4549], ["O", "4e", 0.2566, 0.718, 0.4507], ["O", "4e", 0.349, 0.0264, 0.2598]], "relaxed_in": "r²SCAN", "starting_structure": "a measured one from the Crystallography Open Database"}, "ground_state": {"method": "r²SCAN", "program": "dft", "energy_above_hull_meV_per_atom": 0, "magnetic_order": "none"}, "notes_on_the_results": {"notes": ["By Löwdin's projections, Sb's valence shell holds 0.96 s and 1.83 p electrons, of which the p orbital along the axis of Vzz holds 0.61 electrons, and the two across it 0.61 each on average. These counts move charge from anions to cations, so they compare only between sites with like neighbours, and to about 0.03 electron. In our tests an imbalance of under 0.2 electron followed the gradient poorly. In a few test crystals an s electron was worth about −19 mm/s of shift, and a p electron +1."]}, "run_times": {"this_property": ["r²SCAN single point with electric field gradients (20 atoms, 150 k-points): 10 s on 16 vCPUs (AMD EPYC).", "r²SCAN single point (20 atoms, 150 k-points): 14 s on 16 vCPUs (AMD EPYC).", "Together these used 6.4 vCPU-minutes."]}}